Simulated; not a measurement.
{"formula": "CaCO3", "space_group": "R-3c", "property": "surface energy and band edges", "of": {"face": "(1 0 -1 4)", "termination": "O, with CaCO at 0.78 Å beneath it as cut"}, "method": {"name": "r²SCAN on a slab, with HSE06 for the band edges that are marked so", "program": "dft", "known_error": "In our tests on ten faces, ionisation energies were on average 0.4 eV off in HSE06 and 0.8 in r²SCAN, and up to 1.1 and 1.7 too low (MgO), and seven faces' affinities 0.3 and 0.4 eV off on average, and up to 0.9 and 1.2; the surface energy is untested."}, "notes": ["The band edges are the crystal's own, and leave out the face's states in the gap.", "The cut breaks 9.9 Ca–O (2.36 Å) bonds per nm², for the two new faces together.", "The slab is bare and stoichiometric. A learned potential (PET-OMat) chose its cut and starting positions, from which r²SCAN relaxed it, with its middle held. A reconstruction may have been missed.", "The remaining notes are on the crystal's structure and ground state.", "The gap in r²SCAN is typically 20 to 30% too narrow, by our tests."], "caution": "Some of these results are doubtful; see the notes after them.", "structure": {"cell": {"a": 5.004, "c": 16.967}, "sites": [["Ca", "6b", 0, 0, 0], ["C", "6a", 0, 0, 0.25], ["O", "18e", 0.2571, 0, 0.25]], "relaxed_in": "r²SCAN", "starting_structure": "a measured one from the Crystallography Open Database", "slab": {"atoms": 60, "thickness_A": 18.2, "surface_cell": {"a": 5.0, "b": 8.09, "gamma": 90.0}}}, "values": {"surface_energy_J_per_m2": 0.53, "ionisation_energy_eV": 6.53, "electron_affinity_eV": 0.73, "ionisation_energy_hse06_eV": 7.45, "electron_affinity_hse06_eV": 0.32, "gap_at_face_eV": 5.31, "filled_surface_states_above_valence_top_eV": 0.36, "empty_surface_states_below_conduction_bottom_eV": 0.13, "tensile_surface_stress_averaged_over_directions_N_per_m": 0.9, "outer_atoms_move_out_from_slab_middle_A": {"O": -0.08}}, "measured": ["Measured: surface energy 0.23 J/m² (calcite, single crystal, (10-14) face, cleavage)."], "ground_state": {"method": "r²SCAN", "program": "dft", "energy_above_hull_meV_per_atom": 0, "magnetic_order": "none"}, "notes_on_the_results": {"notes": ["The lowest of the face's empty states lies only 0.86 eV under the vacuum level, and so may reach well outside the face."]}, "run_times": {"this_property": ["The learned potential PET-OMat, first guess at the structure, which DFT may not use (10 atoms): 11 s on 4 vCPUs (AMD EPYC).", "The learned potential PET-OMat, screening and relaxations of candidate slabs, 3 runs (at most 128 atoms): from 1.8 min (1 face) to 12 min (13 faces) on 16 vCPUs, summing to 16 min.", "r²SCAN relaxation in a fixed cell, 6 runs (8 k-points, cell with vacuum): from 24 s (40 atoms, 5 steps) to 89 s (100 atoms, 9 steps) on 16 vCPUs, summing to 4.6 min.", "r²SCAN single point, 8 runs (cell with vacuum): from 13 s (60 atoms, 6 k-points) to 34 s (100 atoms, 8 k-points) on 16 vCPUs, summing to 2.7 min.", "r²SCAN single point, 4 runs: from 4 s (10 atoms, 96 k-points) to 26 s (40 atoms, 6 k-points, cell with vacuum) on 4 vCPUs, summing to 63 s.", "r²SCAN single point with band energies, 3 runs (cell with vacuum): from 67 s (80 atoms, 12 k-points, bands at 29 k-points) to 2.2 min (60 atoms, 12 k-points, bands at 22 k-points) on 16 vCPUs, summing to 5.1 min.", "r²SCAN single point with band energies, 2 runs (10 atoms, bands at 1 k-point): 5 s (50 k-points) and 5 s (4×4×4 k-mesh) on 4 vCPUs (Intel Xeon).", "HSE06 single point with band energies (10 atoms, 50 k-points, bands at 4 k-points): 9 s on 16 vCPUs (Intel Xeon).", "HSE06 single point, 3 runs (6 k-points, cell with vacuum): from 2.5 min (40 atoms) to 21 min (60 atoms) on 16 vCPUs, summing to 35 min.", "Together these used 17 vCPU-hours.", "These runs were for 3 cuts of its faces together."]}}